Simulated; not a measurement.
{"formula": "UP2S7", "space_group": "Fddd", "property": "lattice thermal conductivity", "of": {"temperature_K": 600}, "method": {"name": "the phonons' Boltzmann equation with three-phonon, four-phonon and isotope scattering but none by spins, and wave-like tunnelling between branches, on forces from r²SCAN+rVV10", "program": "The DFT code, phono3py 4.13 and FourPhonon 1.3, with our own scripts for the force constants", "known_error": "In our test of r²SCAN near 300 K on 44 crystals that are bonded in three dimensions, it lay typically 13% above single crystals' measured values and 50% above polycrystals', and one in ten was off by a factor of 2. None of those was a metal or a magnet, or held hydrogen."}, "notes": ["The conductivity is a mean over directions, for the perfect lattice as it is at 0 K, whether or not that survives to this temperature.", "The force constants were fitted to the forces in 36 randomly displaced supercells, with Born charges found by perturbation theory with PBEsol+U, on the crystal as relaxed in that, with a U of 4 eV on uranium.", "The forces are those of the ferromagnetic state that was calculated, at 0 K. Heat that the spins carry is left out, and so is their scattering of phonons. That scattering would lower the lattice's part, above all where the spins are disordered. In our test at 300 K, MnF₂, MnO and MnTe, and NiO and Fe₂O₃ with a U, came out at 0.7 to 1.4 times their measured conductivities, but Cr₂O₃ at 3.4 times.", "The strongest bonds set the cubic forces' share, which says little of a loosely held atom.", "The carriers' medians are weighted by the heat that each mode carries, and that of the free path needn't be the product of the other two. These medians follow whichever modes still carry the heat, so more scattering can raise them.", "The carriers' speed along a direction is only its part that way, and the figures that name no direction are of the mean.", "Branches are counted from the lowest at each wavevector.", "The phonons' mesh has 180 wavevectors, and a listed mode's share of the heat is that of all its equivalent wavevectors together. The modes nearest Γ also stand for the longer waves that the mesh misses, so their shares, and those of the lowest frequencies, depend on the mesh.", "Tunnelling between branches is in the conductivity, and is left out of the shares of the heat and of the medians.", "An element's sites are numbered in the order in which the structure lists them.", "The heat capacity and the diffusivity too are the vibrations' alone.", "Wavevectors q are in the reciprocal axes of the conventional cell.", "The vibrations are calculated without spin–orbit coupling, which can shift them with such heavy atoms.", "The remaining notes are on the crystal's structure and ground state.", "A partly filled 5f shell has several states in r²SCAN, and a calculation can end in one that is up to 0.1 eV per atom above the lowest, with another gap and another ranking of the magnetic orders.", "The ground state's moments on uranium are the spins alone, without the orbital moments that spin–orbit coupling brings. The real moments on uranium, and their order, may be quite different, or they may vanish.", "r²SCAN puts the filled 5f levels of uranium too high and the empty ones too low, so the real gap may be much wider than r²SCAN's.", "With spin–orbit coupling a gap in r²SCAN+rVV10 is usually too narrow, so it needn't be nearer the real one than the gap without.", "r²SCAN+rVV10 can choose the wrong magnetic order, or give one to a crystal that really has none."], "caution": "Some of these results are doubtful; see the notes after them.", "values": {"conductivity_W_per_m_K": 0.78, "conductivity_by_axis_W_per_m_K": {"a": 0.48, "b": 0.73, "c": 1.1}, "isotopically_pure_conductivity_W_per_m_K": 0.79, "conductivity_in_100_nm_grains_W_per_m_K": 0.59, "conductivity_by_axis_within_one_100_nm_grain_W_per_m_K": {"a": 0.4, "b": 0.58, "c": 0.79}, "frequency_below_which_heat_is_carried_in_100_nm_grains_cm-1": {"50%": 29, "90%": 72}, "percent_of_heat_by_the_lowest_three_branches_in_100_nm_grains": 61, "lattice_thermal_diffusivity_mm2_per_s": 0.51, "isochoric_heat_capacity_MJ_per_m3_K": 1.54, "heat_carriers": {"median_free_path_nm": 28, "median_speed_km_per_s": 1.9, "median_lifetime_ps": 13, "percent_of_heat_capacity_that_carries_half_the_heat": 0.31}, "heat_carriers_along_the_best_direction": {"median_speed_km_per_s": 2.1, "median_lifetime_ps": 16, "percent_of_heat_capacity_that_carries_half_the_heat": 0.11}, "heat_carriers_along_the_worst_direction": {"median_speed_km_per_s": 1.1, "median_lifetime_ps": 11, "percent_of_heat_capacity_that_carries_half_the_heat": 0.24}, "frequency_below_which_heat_is_carried_cm-1": {"50%": 24, "90%": 56}, "percent_of_heat_by_frequency_cm-1": {"0 to 20": 39, "20 to 40": 42, "40 to 60": 10, "60 to 80": 3, "80 to 100": 1, "100 to 120": 0, "over 120": 5}, "percent_of_heat_by_branch": {"1": 16, "2": 25, "3": 28, "4": 4, "5": 12, "6": 3, "7 to 120": 13}, "modes_that_carry_the_most_heat": [{"branch": 3, "at": "q = (0, 0, 1/3)", "equivalent_wavevectors": 2, "frequency_cm-1": 16, "speed_km_per_s": 4.4, "lifetime_ps": 86, "percent_of_heat": 9.2}, {"branch": 3, "at": "q = (1/5, 0, 1/3)", "equivalent_wavevectors": 4, "frequency_cm-1": 23, "speed_km_per_s": 3.2, "lifetime_ps": 20, "percent_of_heat": 5.2}, {"branch": 2, "at": "q = (0, 1/3, 1/3)", "equivalent_wavevectors": 4, "frequency_cm-1": 16, "speed_km_per_s": 2.0, "lifetime_ps": 38, "percent_of_heat": 3.6}, {"branch": 2, "at": "q = (0, 0, 1/3)", "equivalent_wavevectors": 2, "frequency_cm-1": 7, "speed_km_per_s": 1.9, "lifetime_ps": 140, "percent_of_heat": 3.0}, {"branch": 3, "at": "q = (0, 1/3, 1/3)", "equivalent_wavevectors": 4, "frequency_cm-1": 25, "speed_km_per_s": 3.0, "lifetime_ps": 13, "percent_of_heat": 2.9}, {"branch": 1, "at": "q = (0, 0, 1/3)", "equivalent_wavevectors": 2, "frequency_cm-1": 7, "speed_km_per_s": 1.9, "lifetime_ps": 120, "percent_of_heat": 2.5}, {"branch": 5, "at": "q = (1/5, 0, 2/3)", "equivalent_wavevectors": 4, "frequency_cm-1": 35, "speed_km_per_s": 3.2, "lifetime_ps": 13, "percent_of_heat": 2.4}, {"branch": 2, "at": "q = (1/5, 1/3, 1/3)", "equivalent_wavevectors": 8, "frequency_cm-1": 21, "speed_km_per_s": 1.8, "lifetime_ps": 16, "percent_of_heat": 2.3}], "heat_capacity_weighted_anharmonic_linewidth_percent_of_frequency": 3.4, "cubic_forces_at_classical_thermal_displacements_percent_of_harmonic": 23, "four_phonon_percent_of_heat_carrying_phonons_scattering": 13, "tunnelling_percent_of_conductivity": 21}, "structure": {"origin_choice": 2, "cell": {"a": 8.973, "b": 15.101, "c": 30.355}, "sites": [["U", "16g", 0.125, 0.125, 0.0137], ["P", "32h", 0.1166, 0.3188, 0.0692], ["S", "16f", 0.125, 0.4027, 0.125], ["S", "32h", 0.0352, 0.2773, 0.4232], ["S", "32h", 0.0662, 0.0063, 0.9431], ["S", "32h", 0.0879, 0.3427, 0.73]], "relaxed_in": "r²SCAN+rVV10", "starting_structure": "a measured one from the Crystallography Open Database"}, "ground_state": {"method": "r²SCAN+rVV10", "program": "dft", "energy_above_hull_meV_per_atom": 0, "magnetic_order": "ferromagnetic", "kind_of_order_is_decided_in_this_method": false}, "notes_on_the_results": {"notes": ["The conductivity would be 12% higher without four-phonon scattering, and 7% higher in the relaxation-time approximation.", "Our own correction for the longest sound waves, which phono3py's mesh samples poorly, gives 8% of the conductivity.", "The grains' walls are taken to scatter every phonon. The conductivity in grains includes 0.17 W/(m K) of tunnelling, which was calculated again with the walls' scattering added to the modes' widths. The values by axis within one grain include tunnelling.", "Tunnelling isn't calculated again for the mean values without four-phonon scattering and with one isotope of each element, but is held at 0.17 W/(m K).", "By the fitted force constants, the lowest optical mode at Γ is 32 cm⁻¹, moving the atoms mostly along a, with 62% of its kinetic energy on U and 31% on S (13% on S4); and the lowest mode of the waves that double the cell, at the zone-boundary point q = (0, 0, 1), is 18 cm⁻¹, with 45% of its kinetic energy on U, 44% on S (16% on S4 and 11% on S3) and 11% on P. Under 40 cm⁻¹ the fit can be off by tens of cm⁻¹, and can hide a weak instability. A mode can be low because its atoms are heavy, so these shares needn't show which atom is held most loosely.", "The fitted force constants give no imaginary phonon.", "Its stability wasn't tested further by a spectrum from frozen waves.", "The remaining notes are on the crystal's structure and ground state.", "The magnetic order is undecided, since the lowest states are too close to rank with confidence.", "The gap depends on the order: in r²SCAN+rVV10 and on the same k-points, another state, with opposed spins and no net moment, has a gap that is 0.07 eV wider.", "The ground state's band edges weren't searched for again with spin–orbit coupling, so its gap with that may be too wide."]}, "run_times": {"this_property": ["Drawing of randomly displaced supercells: 3 s on 4 vCPUs (AMD EPYC).", "r²SCAN+rVV10 single point, 40 runs (spin-polarised): from 93 s (120 atoms, 2 k-points) to 12 min (200 atoms, 4 k-points) on 16 vCPUs (AMD EPYC), summing to 3.0 h.", "PBEsol+U single point, 3 runs (40 atoms, spin-polarised): from 28 s (15 k-points) to 1.9 min (48 k-points) on 16 vCPUs (AMD EPYC), summing to 3.4 min.", "PBEsol+U search for the lowest filling of the orbitals (40 atoms, 3 k-points, spin-polarised, light settings): 6.5 min on 4 vCPUs (AMD EPYC).", "PBEsol+U relaxation (40 atoms, 15 k-points, spin-polarised, 10 steps): 6.1 min on 16 vCPUs (AMD EPYC).", "PBEsol+U single point with band energies, 3 runs (40 atoms, 48 k-points, spin-polarised): from 72 s (bands at 10 k-points) to 1.8 min (bands at 24 k-points) on 16 vCPUs (AMD EPYC), summing to 4.5 min.", "PBEsol+U DFPT permittivity and Born charges with their ground state (40 atoms, 15 k-points, 192-point k-mesh for the field's response in a reduced basis, spin-polarised): 11 min on 32 vCPUs (AMD EPYC).", "phono3py and FourPhonon, phonon Boltzmann transport with three-phonon scattering and randomly sampled four-phonon processes, after a fit of force constants to given forces (40 atoms, 180 three-phonon q-points): 24 min on 16 vCPUs (AMD EPYC).", "Together these used 65 vCPU-hours."]}}